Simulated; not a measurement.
{"formula": "Ca2AmSbO6", "space_group": "Pc", "property": "orbital make-up of the electronic states", "method": {"name": "r²SCAN, with Löwdin's projections of the states", "program": "our DFT code", "known_error": "In our tests on 61 crystals, our DFT code and VASP agreed within 0.05 eV on a centre and 1 point on a share nine times in ten, but another choice of orbitals often changes a share by 10 to 60% of itself, and typically moves a centre by 0.1 eV, or by 0.3 for an early metal's d and 0.7 for a metal's p."}, "notes": ["Our DFT code projects the states on free atoms' orbitals, made orthogonal by Löwdin's method, and our own script averages over energy, so counts and shares are approximate.", "A shell's centre is the mean energy of the middle 80% of its filled states, over all its element's atoms, and its marks are the means around their 10% and 90% points. Its count includes its share of the bonds, so a formally empty shell has one too.", "What a shell has below the lowest energy that is counted, as in the 2s bands of N, O and F, is left out, so its count can be short.", "Energies are from the valence-band top, and states are counted down to −12 eV, or −17 for Sb 5s. A shell may have gaps between its marks, so its centre is a mean and needn't be a level. Weight in a distant band can pull a mark far out, and the centre too.", "In reality the 5f states of Am are much changed by spin–orbit coupling and by correlation, which are left out, so their figures are only a rough guide.", "The shares of the highest filled and the lowest empty state are means over any states that are degenerate with them. Those within 0.3 eV can differ, since a flatter band nearby can outweigh that state.", "The rest of the states lies in shells that aren't named, such as most elements' outer s, or in no orbital, as between the atoms. Most metals' empty p shells aren't projected on, so their neighbours' counts and shares take in part of that weight.", "The empty d shell of Ca is projected on for the shares, and not for the counts.", "The d shells of Ca and Am are wide enough to take in part of the neighbours' states, so their weight in the filled states can be too high.", "These states are calculated without spin–orbit coupling, which would split Sb 5p.", "The remaining notes are on the crystal's structure and ground state.", "Nearly all the compounds of Am from which the hull is built are copies of like elements' compounds, so a missing competing phase is likelier than usual.", "A partly filled 5f shell has several states in r²SCAN, and a calculation can end in one that is up to 0.1 eV per atom above the lowest, with another gap and another ranking of the magnetic orders. In our tests against measurement, r²SCAN bound trivalent americium too weakly, by about 0.8 eV for each Am atom, and tetravalent by 0.4. So it can make americium divalent where it really isn't.", "The ground state's moments on americium are the spins alone, without the orbital moments that spin–orbit coupling brings. In trivalent americium, the usual kind, the orbital moment cancels the spin, so americium may really have no moment.", "r²SCAN puts the filled 5f levels of americium too high and the empty ones too low, so the real gap may be much wider than r²SCAN's, as it was by 1.5 to 2 eV in our tests of three dioxides.", "With spin–orbit coupling a gap in r²SCAN is usually too narrow, so it needn't be nearer the real one than the gap without.", "r²SCAN can choose the wrong magnetic order, or give one to a crystal that really has none."], "caution": "The crystal's structure or ground state is in some doubt; see the notes after the results.", "values": {"filled_shells": {"Am 6d": {"electrons_per_atom": 1.2, "centre_eV": -3.94, "lower_mark_eV": -5.8, "upper_mark_eV": -2.4}, "Am 5f": {"electrons_per_atom": 6.2, "centre_eV": -0.56, "lower_mark_eV": -2.3, "upper_mark_eV": -0.1}, "Sb 5s": {"electrons_per_atom": 0.7, "centre_eV": -8.77, "lower_mark_eV": -8.9, "upper_mark_eV": -8.4}, "Sb 5p": {"electrons_per_atom": 1.0, "centre_eV": -5.64, "lower_mark_eV": -5.9, "upper_mark_eV": -5.1}, "O 2p": {"electrons_per_atom": 5.1, "centre_eV": -3.38, "lower_mark_eV": -5.8, "upper_mark_eV": -2.2}}, "shares_within_0.3_eV_of_the_valence_band_top_percent": {"Am 5f": 89, "O 2p": 8, "Am 6d": 1, "the rest": 1}, "shares_within_0.3_eV_of_the_conduction_band_bottom_percent": {"Am 5f": 89, "O 2p": 8, "Am 6d": 1, "the rest": 2}, "shares_of_the_highest_filled_state_percent": {"Am 5f": 85, "O 2p": 11, "Am 6d": 2, "the rest": 1}, "shares_of_the_lowest_empty_state_percent": {"Am 5f": 91, "O 2p": 4, "Ca 3d": 1, "Am 6d": 1, "the rest": 3}, "other_spins_edge_below_the_valence_band_top_eV": 1.79, "other_spins_edge_above_the_conduction_band_bottom_eV": 2.12, "top_and_bottom_have_opposite_spins": false}, "structure": {"cell": {"a": 5.622, "b": 5.877, "c": 9.83, "beta": 124.46}, "sites": [["Ca", "2a", 0, 0.1974, 0], ["Ca", "2a", 0.2326, 0.2471, 0.746], ["Am", "2a", 0.4664, 0.306, 0.4916], ["Sb", "2a", 0.7323, 0.2479, 0.2455], ["O", "2a", 0.0788, 0.0767, 0.2992], ["O", "2a", 0.3931, 0.4245, 0.1975], ["O", "2a", 0.4995, 0.0386, 0.6774], ["O", "2a", 0.6145, 0.3027, 0.0155], ["O", "2a", 0.8427, 0.1916, 0.4755], ["O", "2a", 0.9728, 0.4689, 0.814]], "relaxed_in": "r²SCAN", "starting_structure": "a guess, made by putting other elements into another crystal's structure, with its cell estimated from like compounds, by learned potentials and a fit to DFT's volumes"}, "ground_state": {"method": "r²SCAN", "program": "our DFT code", "energy_above_hull_meV_per_atom": 0, "magnetic_order": "ferromagnetic", "kind_of_order_is_decided_in_this_method": false}, "notes_on_the_results": {"notes": ["The remaining notes are on the crystal's structure and ground state.", "The magnetic order is undecided, since the lowest states are too close to rank with confidence."]}, "run_times": {"this_property": ["Our DFT code, r²SCAN single point with density of states, 2 runs (20 atoms, 100 k-points, 700-point k-mesh for the density of states, spin-polarised): 4.1 to 4.2 min each on 16 vCPUs (Intel Xeon).", "Of these, the runs added for the analysis of the shells (methods run: r²SCAN) used 67 vCPU-minutes.", "Of these, the runs added for the analysis of the band edges (methods run: r²SCAN) used 65 vCPU-minutes.", "A calculation may also rest on runs that weren't added for it."]}}